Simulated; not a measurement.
{"formula": "Pr2Fe2O3Se2", "space_group": "I4/mmm", "property": "orbital make-up of the electronic states", "method": {"name": "r²SCAN, with Löwdin's projections of the states", "program": "our DFT code", "known_error": "In our tests on 61 crystals, our DFT code and VASP agreed within 0.05 eV on a centre and 1 point on a share nine times in ten, but another choice of orbitals often changes a share by 10 to 60% of itself, and typically moves a centre by 0.1 eV, or by 0.3 for an early metal's d and 0.7 for a metal's p."}, "notes": ["Our DFT code projects the states on free atoms' orbitals, made orthogonal by Löwdin's method, and our own script averages over energy, so counts and shares are approximate.", "A shell's centre is the mean energy of the middle 80% of its filled states, over all its element's atoms, and its marks are the means around their 10% and 90% points. Its count includes its share of the bonds, so a formally empty shell has one too.", "What a shell has below the lowest energy that is counted, as in the 2s bands of N, O and F, is left out, so its count can be short.", "Energies are from the valence-band top, and states are counted down to −12 eV. A shell may have gaps between its marks, so its centre is a mean and needn't be a level. Weight in a distant band can pull a mark far out, and the centre too.", "The shares of the highest filled and the lowest empty state are means over any states that are degenerate with them. Those within 0.3 eV can differ, since a flatter band nearby can outweigh that state.", "The rest of the states lies in shells that aren't named, such as most elements' outer s, or in no orbital, as between the atoms. Most metals' empty p shells aren't projected on, so their neighbours' counts and shares take in part of that weight.", "The d shell of Pr is wide enough to take in part of the neighbours' states, so its weight in the filled states can be too high.", "These states are calculated without spin–orbit coupling, which would split Se 4p.", "The remaining notes are on the crystal's structure and ground state.", "Pr is calculated as trivalent, with its 4f electrons held in the core, so their moment and levels are left out. Its PAW file is pslibrary's, regenerated with an added f projector that was set by agreement with VASP.", "Pr's filled 4f level can really lie above the anions' bands, and narrow the gap greatly.", "r²SCAN can choose the wrong magnetic order, or give one to a crystal that really has none.", "r²SCAN puts the magnetic metals Cr, Fe and Co too low in energy beside many of their compounds, so this crystal's energy above the hull may be too high."], "caution": "The crystal's structure or ground state is in some doubt; see the notes after the results.", "structure": {"cell": {"a": 4.044, "c": 18.796}, "sites": [["Pr", "4e", 0, 0, 0.1853], ["Fe", "4c", 0, 0.5, 0], ["O", "2a", 0, 0, 0], ["O", "4d", 0, 0.5, 0.25], ["Se", "4e", 0, 0, 0.404]], "relaxed_in": "r²SCAN", "starting_structure": "a calculated one from the Materials Project"}, "values": {"filled_shells": {"Pr 5d": {"electrons_per_atom": 1.3, "centre_eV": -4.02, "lower_mark_eV": -5.0, "upper_mark_eV": -2.4}, "Fe 3d": {"electrons_per_atom": 6.3, "centre_eV": -3.11, "lower_mark_eV": -5.6, "upper_mark_eV": -0.5}, "O 2p": {"electrons_per_atom": 4.9, "centre_eV": -4.05, "lower_mark_eV": -6.5, "upper_mark_eV": -2.3}, "Se 4p": {"electrons_per_atom": 4.9, "centre_eV": -3.14, "lower_mark_eV": -5.2, "upper_mark_eV": -1.2}}, "shares_within_0.3_eV_of_the_valence_band_top_percent": {"Fe 3d": 89, "Se 4p": 6, "O 2p": 1, "Pr 5d": 1, "the rest": 3}, "shares_within_0.3_eV_of_the_conduction_band_bottom_percent": {"Fe 3d": 87, "O 2p": 8, "Se 4p": 2, "the rest": 3}, "shares_of_the_highest_filled_state_percent": {"Fe 3d": 96, "Se 4p": 2, "the rest": 1}, "shares_of_the_lowest_empty_state_percent": {"Fe 3d": 82, "O 2p": 9, "Se 4p": 4, "the rest": 4}}, "ground_state": {"method": "r²SCAN", "program": "our DFT code", "energy_above_hull_meV_per_atom": 43, "magnetic_order_without_4f_moments": "antiferromagnetic"}, "notes_on_the_results": {"notes": ["The remaining notes are on the crystal's structure and ground state.", "Without a U, the gap in r²SCAN of a compound with moments on an open d shell can be several times too narrow."]}, "run_times": {"this_property": ["Our DFT code, r²SCAN single point with density of states (36 atoms, 48 k-points, 294-point k-mesh for the density of states, spin-polarised): 4.3 min on 16 vCPUs (AMD EPYC)."]}}